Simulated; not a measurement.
{"formula": "ZrP2S6", "space_group": "P4_2/m", "property": "point defect", "of": {"defect": "F on S's site", "site": ["S", "4j", 0.1807, 0.8405, 0]}, "method": {"name": "HSE06 supercell at one k-point, with the atoms held where r²SCAN left them after a search in PBEsol, and corrected for its size", "program": "VASP 6.6.1, with our DFT code for the band gap and the permittivities, and pydefect 0.10.1 for the correction", "known_error": "Twenty donors' levels were 0.13 eV from measured ones on average, but the eight deeper than 0.1 eV were 0.3 off and the worst 1.2."}, "notes": ["Only the nearest neighbours are listed, so longer bonds may be left out.", "The remaining notes are on the crystal's structure and ground state.", "The gap in r²SCAN is typically 20 to 30% too narrow, by our tests."], "caution": "Some of these results are doubtful; see the notes after them.", "structure": {"cell": {"a": 6.8, "c": 9.548}, "sites": [["Zr", "2e", 0, 0, 0.25], ["P", "4j", 0.0554, 0.3431, 0], ["S", "4j", 0.1807, 0.8405, 0], ["S", "8k", 0.207, 0.3066, 0.1791]], "relaxed_in": "r²SCAN", "starting_structure": "a calculated one from the Materials Project"}, "values": {"host_band_gap_eV": 2.5, "stable_charges": [1, -1], "transition_levels": [{"charges": "+1/-1", "above_valence_band_eV": 1.58, "below_conduction_band_eV": 0.93}]}, "ground_state": {"method": "r²SCAN", "program": "our DFT code", "energy_above_hull_meV_per_atom": 0, "magnetic_order": "none"}, "notes_on_the_results": {"notes": ["Charges from +1 to −1 were calculated, in a supercell of 54 atoms whose images lie 9.6 Å apart. There, at one mean-value k-point, away from Γ, VASP relaxed ten defect structures with PBEsol, and then, with r²SCAN, the best at each charge that the defect held. A relaxation stops, often at its first step in the second functional, once it is predicted to gain under 4 meV more in the first or 8 meV in the second, and that gain is counted. One that runs out of steps may have up to 50 meV left. The size correction (after Kumagai and Oba) uses a static permittivity of 7.3 to 11.9 by axis. Of two sites it is on the one that is lowest at a charge of +1, by 0.06 eV in PBEsol. Its other charges were started only there, and on another site its levels may differ.", "VASP then ran HSE06 on four of the defect's structures and on the perfect cell, with the atoms held. Those are the states that were stable in r²SCAN or might become so, and the hybrid hasn't tested any other charge. The valence-band top is the perfect cell's highest level, moved by r²SCAN's step from its k-point to the true top, and the gap of 2.5 eV is HSE06's by our DFT code.", "As the Fermi level rises through the gap, the defect's charge goes from +1 to −1. (+1/−1) lies 1.58 eV above the valence-band top and 0.93 eV below the conduction-band bottom. It takes more than one electron at once (negative U), and there the charge 0 lies 0.44 eV higher.", "Counting from the valence-band top, the study from r²SCAN's energies, in the same gap, has (+1/−1) at 1.51 eV.", "At a charge of +1, it has 1 P at 1.61 Å, where S had 1 P at 2.03 Å, and lies 0.6 Å off the site. At a charge of −1, it has 1 Zr at 1.95 Å, where S had 1 P at 2.03 Å (of which 1 P is now 2.69 Å away), and lies 1.3 Å off the site.", "HSE06 often makes so wide a gap too narrow, by a few tenths of an eV or, in the widest, by over 2 eV, so levels may lie further from one edge or both than is given, and one just inside the true gap may be missed.", "Another form of this crystal is 1 meV per atom lower, so this one may be unstable to a distortion that this supercell can't hold."]}, "run_times": {"this_property": ["Our DFT code, r²SCAN single point (18 atoms, 36 k-points): 9 s on 4 vCPUs (AMD EPYC).", "Our DFT code, HSE06 single point with band energies (18 atoms, 32 k-points, bands at 2 k-points): 99 s on 16 vCPUs (AMD EPYC).", "Our DFT code, r²SCAN single point with band energies (18 atoms, 54 k-points, bands at 4 k-points): 12 s on 4 vCPUs (AMD EPYC).", "Our DFT code, r²SCAN DFPT Γ-point phonons, permittivity and Born charges with their ground state (18 atoms, 36 k-points, further k-points of its own for the field's response): 63 s on 16 vCPUs (AMD EPYC).", "pydefect, finite-size charge corrections, 22 runs: 2 to 7 s each on 4 vCPUs, summing to 68 s.", "Its runs, timed or not, include those on the perfect crystal, and the semilocal search for the defect's structures."]}}